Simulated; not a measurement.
{"formula": "ScZr3Sn2", "space_group": "P-4m2", "property": "Bader charges", "method": {"name": "r²SCAN, with Bader's analysis of the density", "program": "our DFT code", "known_error": "In our tests on over 100 crystals, our DFT code's and VASP's mean charges of an element differed by 0.01 e in the median, and by about 0.3 e at most, in perchlorates, where our DFT code's match a calculation with all the electrons."}, "notes": ["Sites are numbered by element in the order of the structure's list, and are given only where an element's atoms differ by 0.05 e or more.", "A Bader charge is not an oxidation state: in a salt it's usually smaller, and in an alloy it also counts how the atoms share the space.", "Our own script averages the atoms' charges, and gives any maximum of the density on a bond between two like atoms of a non-metal or metalloid to those atoms.", "Electrons between the atoms, as in an electride, count as an atom's unless the density has a maximum there.", "The values leave out spin–orbit coupling.", "The remaining notes are on the crystal's structure and ground state.", "r²SCAN can give a metal moments that are too large, or that the real one lacks, and can choose the wrong order."], "structure": {"cell": {"a": 4.175, "c": 7.967}, "sites": [["Sc", "1a", 0, 0, 0], ["Zr", "1b", 0.5, 0.5, 0], ["Zr", "2g", 0, 0.5, 0.3517], ["Sn", "2g", 0, 0.5, 0.7229]], "relaxed_in": "r²SCAN", "starting_structure": "a calculated one from the Alexandria database"}, "values": {"mean_charges_e": {"Sc": 1.21, "Zr": 0.9, "Sn": -1.95}, "charges_of_unlike_sites_e": {"Zr1": 0.33, "Zr2": 1.18}, "mean_basin_volumes_Å3": {"Sc": 12.7, "Zr": 19.9, "Sn": 33.3}}, "ground_state": {"method": "r²SCAN", "program": "our DFT code", "energy_above_hull_meV_per_atom": 69, "magnetic_order": "antiferromagnetic"}, "run_times": {"this_property": ["Our DFT code, r²SCAN single point with Bader charges (24 atoms, 200 k-points, spin-polarised): 2.5 min on 16 vCPUs (Intel Xeon)."]}}